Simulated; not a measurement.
{"formula": "HfZrO4", "space_group": "Cmmm", "property": "surface energy and band edges", "of": {"face": "(0 1 0)", "termination": "O, with HfZrO2 at 1.33 Å beneath it as cut"}, "method": {"name": "r²SCAN on a slab, with HSE06 for the band edges that are marked so", "program": "dft", "known_error": "In our tests on ten faces, ionisation energies were on average 0.4 eV off in HSE06 and 0.8 in r²SCAN, and up to 1.1 and 1.7 too low (MgO), and seven faces' affinities 0.3 and 0.4 eV off on average, and up to 0.9 and 1.2; the surface energy is untested."}, "notes": ["The band edges are the crystal's own, and leave out the face's states in the gap.", "The cut breaks 9.0 Zr–O (2.11 Å) bonds per nm², for the two new faces together.", "The slab is bare and stoichiometric. A learned potential (PET-OMat) chose its cut and starting positions, from which r²SCAN relaxed it, with its middle held. A reconstruction may have been missed.", "The values leave out spin–orbit coupling.", "The remaining notes are on the crystal's structure and ground state.", "The gap in r²SCAN is typically 20 to 30% too narrow, by our tests."], "caution": "Some of these results are doubtful; see the notes after them.", "values": {"surface_energy_J_per_m2": 1.16, "ionisation_energy_eV": 7.74, "electron_affinity_eV": 3.54, "ionisation_energy_hse06_eV": 8.5, "electron_affinity_hse06_eV": 3.21, "gap_at_face_eV": 3.93, "filled_surface_states_above_valence_top_eV": 0.27, "tensile_surface_stress_averaged_over_directions_N_per_m": 1.3, "outer_atoms_move_out_from_slab_middle_A": {"O": 0.03}}, "structure": {"cell": {"a": 6.856, "b": 6.871, "c": 3.239}, "sites": [["Hf", "2a", 0, 0, 0], ["Zr", "2c", 0.5, 0, 0.5], ["O", "4g", 0.3043, 0, 0], ["O", "4j", 0, 0.1935, 0.5]], "relaxed_in": "r²SCAN", "starting_structure": "a calculated one from the Materials Project", "slab": {"atoms": 42, "thickness_A": 24.0, "surface_cell": {"a": 3.24, "b": 6.86, "gamma": 90.0}}}, "ground_state": {"method": "r²SCAN", "program": "dft", "energy_above_hull_meV_per_atom": 52, "magnetic_order": "none"}, "notes_on_the_results": {"notes": ["The surface stress isn't converged with thickness: a thinner slab gives 1.0 N/m.", "The remaining notes are on the crystal's structure and ground state.", "Another structure of this formula, one from the Materials Project in space group I4_1md, lies 15 meV per atom below the crystal."]}, "run_times": {"this_property": ["The learned potential PET-OMat, first guess at the structure, which DFT may not use (6 atoms): 9 s on 4 vCPUs (AMD EPYC).", "The learned potential PET-OMat, screening and relaxations of candidate slabs, 3 runs (at most 128 atoms): from 37 s (1 face) to 3.5 min (13 faces) on 16 vCPUs (Intel Xeon), summing to 5.0 min.", "r²SCAN relaxation in a fixed cell, 6 runs (cell with vacuum): from 18 s (18 atoms, 20 k-points, 4 steps) to 81 s (42 atoms, 15 k-points, 5 steps) on 16 vCPUs (AMD EPYC), summing to 4.6 min.", "r²SCAN single point, 11 runs: from 3 s (6 atoms, 147 k-points) to 52 s (42 atoms, 21 k-points, cell with vacuum) on 4 vCPUs (AMD EPYC), summing to 3.5 min.", "r²SCAN single point, 2 runs (30 atoms, 35 k-points, cell with vacuum): 31 to 32 s each on 16 vCPUs (AMD EPYC).", "r²SCAN single point with band energies, 3 runs (cell with vacuum): from 64 s (42 atoms, 21 k-points, bands at 28 k-points) to 1.7 min (30 atoms, 35 k-points, bands at 37 k-points) on 16 vCPUs (AMD EPYC), summing to 4.0 min.", "r²SCAN single point with band energies, 2 runs (6 atoms, bands at 1 k-point): 2 s (64 k-points) and 2 s (105 k-points) on 4 vCPUs (AMD EPYC).", "HSE06 single point, 4 runs: from 6 s (6 atoms, 64 k-points) to 4.6 min (30 atoms, 8 k-points, cell with vacuum) on 16 vCPUs (AMD EPYC), summing to 10 min.", "Together these used 6.9 vCPU-hours.", "These runs were for 3 cuts of its faces together."]}}